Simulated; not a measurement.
{"formula": "Zn4P6N12Se", "space_group": "I-43m", "property": "surface energy and band edges", "of": {"face": "(1 0 0)", "termination": "half a plane of P, with 2 Zn at 0.64 Å beneath it as cut"}, "method": {"name": "r²SCAN on a slab, with HSE06 for the band edges that are marked so", "program": "dft", "known_error": "In our tests on ten faces, ionisation energies were on average 0.4 eV off in HSE06 and 0.8 in r²SCAN, and up to 1.1 and 1.7 too low (MgO), and seven faces' affinities 0.3 and 0.4 eV off on average, and up to 0.9 and 1.2; the surface energy is untested."}, "notes": ["The band edges are the crystal's own, and leave out the face's states in the gap.", "The cut leaves half of one plane on each side, and a face that ends in a whole plane can have very different values.", "The cut breaks 5.9 P–N (1.63 Å) and 5.9 Zn–N (2.02 Å) bonds per nm², for the two new faces together.", "The slab is bare and stoichiometric. A learned potential (PET-OMat) chose its cut and starting positions, from which r²SCAN relaxed it, with its middle held. A reconstruction may have been missed.", "The remaining notes are on the crystal's structure and ground state.", "The gap in r²SCAN is typically 20 to 30% too narrow, by our tests."], "caution": "Some of these results are doubtful; see the notes after them.", "structure": {"cell": {"a": 8.226}, "sites": [["Zn", "8c", 0.1716, 0.1716, 0.1716], ["P", "12d", 0.25, 0.5, 0], ["N", "24g", 0.141, 0.141, 0.4128], ["Se", "2a", 0, 0, 0]], "relaxed_in": "r²SCAN", "starting_structure": "a calculated one from the Open Quantum Materials Database", "slab": {"atoms": 115, "thickness_A": 20.6, "surface_cell": {"a": 8.23, "b": 8.23, "gamma": 90.0}}}, "values": {"surface_energy_J_per_m2": 2.11, "ionisation_energy_eV": 6.69, "electron_affinity_eV": 1.86, "ionisation_energy_hse06_eV": 7.24, "electron_affinity_hse06_eV": 1.38, "gap_at_face_eV": 1.33, "filled_surface_states_above_valence_top_eV": 1.16, "empty_surface_states_below_conduction_bottom_eV": 2.34, "tensile_surface_stress_averaged_over_directions_N_per_m": 2.9, "outer_atoms_move_out_from_slab_middle_A": {"P": 0.16}}, "ground_state": {"method": "r²SCAN", "program": "dft", "energy_above_hull_meV_per_atom": 0, "magnetic_order": "none"}, "notes_on_the_results": {"notes": ["Relaxing forms new N–N bonds of 1.50 Å.", "The face's states suggest that broken P–N bonds are left dangling, and a face that rebonds can have a far lower energy and other band edges.", "Another cut of this face gives 2.43 J/m², as the mean of its two sides."]}, "run_times": {"this_property": ["The learned potential PET-OMat, first guess at the structure, which DFT may not use (23 atoms): 7 s on 4 vCPUs (AMD EPYC).", "The learned potential PET-OMat, screening and relaxations of candidate slabs, 5 runs: from 2.7 min (at most 128 atoms, 1 face) to 7.6 min (at most 200 atoms, 2 faces) on 16 vCPUs, summing to 24 min.", "r²SCAN single point, 22 runs: from 18 s (92 atoms, 2 k-points, cell with vacuum) to 7.1 min (138 atoms, 40 k-points, cell with vacuum) on 16 vCPUs (AMD EPYC), summing to 48 min.", "r²SCAN single point, 5 runs: from 12 s (23 atoms, 54 k-points) to 73 s (46 atoms, 30 k-points) on 4 vCPUs (AMD EPYC), summing to 3.1 min.", "r²SCAN relaxation in a fixed cell, 10 runs (cell with vacuum): from 31 s (69 atoms, 4 k-points, 7 steps) to 14 min (115 atoms, 25 k-points, 16 steps) on 16 vCPUs (AMD EPYC), summing to 40 min.", "HSE06 single point with band energies (23 atoms, 3×3×3 k-mesh, bands at 4 k-points): 37 s on 16 vCPUs (AMD EPYC).", "r²SCAN single point with band energies (23 atoms, 3×3×3 k-mesh, bands at 1 k-point): 8 s on 4 vCPUs (AMD EPYC).", "r²SCAN single point with band energies, 2 runs (cell with vacuum): 95 s (115 atoms, 9 k-points, bands at 16 k-points) and 3.3 min (138 atoms, 6 k-points, bands at 17 k-points) on 16 vCPUs (AMD EPYC).", "HSE06 single point, 3 runs (cell with vacuum): from 15 min (69 atoms, 4 k-points) to 1.7 h (69 atoms, 9 k-points) on 16 vCPUs (AMD EPYC), summing to 2.3 h.", "HSE06 single point (92 atoms, 6 k-points, cell with vacuum): 82 min on 32 vCPUs (AMD EPYC).", "Together these used 112 vCPU-hours.", "These runs were for 6 cuts of its faces together."]}}